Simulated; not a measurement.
{"formula": "CoSeO4·5H2O", "space_group": "P-1", "property": "electronic permittivity and Born charges", "method": {"name": "HSE06 perturbation theory, with the ions held, on the structure from r²SCAN+U+rVV10 (U = 2.3 eV on Co), in its magnetic order", "program": "dft", "known_error": "In our tests of HSE06 on 15 magnetic insulators, beside four in which it gave no value or didn't finish, the electronic permittivity was typically 6% from the measured one, and no crystal's mean error was much over 10%, except in two compounds of Eu, whose values were 20 and 51% too high, but no tested crystal was molecular or hydrogen-bonded or was made of layers or chains."}, "notes": ["The indices and the reflectance, at normal incidence, hold well below the gap and above the vibrations, and the polarisability is by Clausius and Mossotti's relation. A single permittivity is a mean over directions, and the single index and the reflectance follow from the mean electronic permittivity. The principal indices are listed lowest first, and the birefringence is their spread.", "Tensors have x along a and y in the plane of a and b, and a Born tensor is that of the atom at its site's listed position, with a row for each direction of the field. An element's sites are numbered in the structure's order.", "The structure's stability wasn't tested in HSE06.", "The remaining notes are on the crystal's structure and ground state.", "In our tests on oxides, the gap in r²SCAN with a U missed measured ones by 0.5 eV on average, and was about as often too wide as too narrow.", "r²SCAN+U+rVV10 can choose the wrong magnetic order, or give one to a crystal that really has none."], "caution": "The crystal's structure or ground state is in some doubt; see the notes after the results.", "structure": {"cell": {"a": 6.16, "b": 6.263, "c": 10.448, "alpha": 76.26, "beta": 81.86, "gamma": 70.99}, "sites": [["Co", "1a", 0, 0, 0], ["Co", "1g", 0, 0.5, 0.5], ["H", "2i", 0.1091, 0.1583, 0.709], ["H", "2i", 0.1052, 0.3138, 0.0949], ["H", "2i", 0.1681, 0.6217, 0.8866], ["H", "2i", 0.2244, 0.789, 0.5109], ["H", "2i", 0.2693, 0.9395, 0.298], ["H", "2i", 0.2449, 0.6087, 0.6475], ["H", "2i", 0.3015, 0.1062, 0.3772], ["H", "2i", 0.3454, 0.1596, 0.6293], ["H", "2i", 0.3498, 0.1742, 0.8711], ["H", "2i", 0.4399, 0.898, 0.8944], ["Se", "2i", 0.3569, 0.528, 0.2109], ["O", "2i", 0.0278, 0.7321, 0.9164], ["O", "2i", 0.145, 0.6922, 0.5754], ["O", "2i", 0.1753, 0.791, 0.1733], ["O", "2i", 0.1797, 0.1961, 0.6209], ["O", "2i", 0.2923, 0.4109, 0.3646], ["O", "2i", 0.3056, 0.0327, 0.9018], ["O", "2i", 0.3522, 0.3646, 0.1104], ["O", "2i", 0.3476, 0.9437, 0.3715], ["O", "2i", 0.3822, 0.4479, 0.7967]], "relaxed_in": "r²SCAN+U+rVV10 (U = 2.3 eV on Co)", "starting_structure": "a calculated one from the Materials Project"}, "values": {"electronic_permittivity": 2.45, "refractive_index": 1.56, "principal_refractive_indices": [1.551, 1.568, 1.576], "birefringence": 0.025, "reflectance_below_the_gap": 0.049, "electronic_polarisability_Å3_per_formula_unit": 14.4, "electronic_permittivity_tensor": [[2.46, -0.01, -0.03], [-0.01, 2.46, -0.01], [-0.03, -0.01, 2.43]], "born_charges_e": [{"site": "Co1", "mean": 2.26, "tensor": [[2.17, -0.04, 0.09], [-0.14, 2.26, -0.35], [0.05, -0.01, 2.34]]}, {"site": "Co2", "mean": 2.14, "tensor": [[2.21, -0.01, 0.04], [0.03, 1.95, 0.09], [-0.3, 0.28, 2.26]]}, {"site": "H1", "mean": 0.53, "tensor": [[0.62, -0.06, -0.21], [-0.12, 0.39, 0.09], [-0.2, 0.06, 0.59]]}, {"site": "H2", "mean": 0.67, "tensor": [[1.28, 0.22, 0.11], [0.45, 0.37, -0.02], [0.3, 0, 0.38]]}, {"site": "H3", "mean": 0.64, "tensor": [[0.72, -0.53, -0.32], [-0.42, 0.64, 0.21], [-0.24, 0.2, 0.56]]}, {"site": "H4", "mean": 0.6, "tensor": [[0.45, 0.17, -0.34], [0.16, 0.54, -0.27], [-0.29, -0.24, 0.81]]}, {"site": "H5", "mean": 0.49, "tensor": [[0.44, 0.17, 0.11], [0.23, 0.54, 0.22], [0.1, 0.19, 0.49]]}, {"site": "H6", "mean": 0.57, "tensor": [[0.52, -0.23, 0.49], [-0.11, 0.37, -0.12], [0.3, -0.19, 0.82]]}, {"site": "H7", "mean": 0.57, "tensor": [[0.37, 0.15, -0.05], [0.15, 1.0, 0.02], [-0.1, -0.15, 0.34]]}, {"site": "H8", "mean": 0.61, "tensor": [[1.03, -0.18, 0.03], [-0.28, 0.45, 0.02], [0.06, 0.01, 0.34]]}, {"site": "H9", "mean": 0.63, "tensor": [[0.51, 0.55, -0.18], [0.33, 0.87, -0.24], [-0.08, -0.25, 0.51]]}, {"site": "H10", "mean": 0.64, "tensor": [[0.36, -0.3, 0.01], [-0.39, 1.18, 0.05], [-0.05, 0.2, 0.37]]}, {"site": "Se", "mean": 3.25, "tensor": [[3.29, 0.07, -0.18], [0.01, 3.24, 0.15], [-0.06, -0.08, 3.24]]}, {"site": "O1", "mean": -1.19, "tensor": [[-1.4, 0.09, 0.04], [-0.09, -1.25, -0.15], [-0.08, -0.21, -0.93]]}, {"site": "O2", "mean": -1.09, "tensor": [[-1.06, -0.16, -0.18], [-0.2, -0.99, 0.06], [-0.06, 0.08, -1.22]]}, {"site": "O3", "mean": -1.45, "tensor": [[-1.26, 0.39, -0.17], [0.42, -1.77, 0.26], [-0.21, 0.25, -1.34]]}, {"site": "O4", "mean": -1.03, "tensor": [[-1.17, 0.17, 0.02], [0.26, -0.96, 0.08], [0.04, 0.12, -0.96]]}, {"site": "O5", "mean": -1.41, "tensor": [[-1.14, -0.03, 0.47], [-0.07, -1.22, 0.13], [0.51, 0.14, -1.87]]}, {"site": "O6", "mean": -1.17, "tensor": [[-1.15, -0.12, 0.18], [0.07, -1.38, 0.14], [0.19, 0.04, -0.99]]}, {"site": "O7", "mean": -1.45, "tensor": [[-1.35, -0.17, -0.13], [-0.25, -1.73, -0.46], [-0.23, -0.47, -1.26]]}, {"site": "O8", "mean": -1.06, "tensor": [[-1.07, -0.14, 0.12], [-0.15, -1.16, -0.04], [0.11, 0.06, -0.94]]}, {"site": "O9", "mean": -1.56, "tensor": [[-2.17, -0.02, 0.12], [0.04, -1.25, 0], [0.11, 0.11, -1.25]]}]}, "ground_state": {"method": "r²SCAN+U+rVV10", "program": "dft", "energy_above_hull_meV_per_atom": 0, "magnetic_order": "ferromagnetic", "kind_of_order_is_decided_in_this_method": false}, "notes_on_the_results": {"notes": ["The remaining notes are on the crystal's structure and ground state.", "The magnetic order is undecided, since the lowest states are too close to rank with confidence."]}, "run_times": {"this_property": ["HSE06 single point (42 atoms, 8 k-points, spin-polarised): 91 s on 16 vCPUs (Intel Xeon).", "HSE06 DFPT permittivity and Born charges with their ground state (42 atoms, 8 k-points, further k-points of its own for the field's response, spin-polarised): 6.4 min on 32 vCPUs (Intel Xeon).", "Together these used 3.8 vCPU-hours."]}}